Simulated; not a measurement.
{"formula": "La6YAg2", "space_group": "C2/m", "property": "magnetic moments under pressure", "method": {"name": "r²SCAN, from cells of slightly less and more volume with the shape and atoms relaxed, at 0 K", "program": "dft", "known_error": "In our tests of r²SCAN on three strongly magnetic metals, the net moment's fall with pressure was within 12% of the measured one in two of them, but three times too small in YFe₂, and in 29 crystals whose d ln m/d ln V was 1 or more, another meta-GGA found no magnetic order in half, and typically differed by a factor of two in the rest."}, "caution": "The crystal's structure or ground state is in some doubt; see the notes after the results.", "structure": {"cell": {"a": 13.169, "b": 3.796, "c": 12.364, "beta": 107.73}, "sites": [["La", "4i", 0.0307, 0, 0.3285], ["La", "4i", 0.3078, 0, 0.4038], ["La", "4i", 0.3116, 0, 0.1255], ["Y", "2a", 0, 0, 0], ["Ag", "4i", 0.3662, 0, 0.8202]], "relaxed_in": "r²SCAN", "starting_structure": "a calculated one from the Alexandria database"}, "values": {"log_moment_slope_with_log_volume": 2.46, "hydrostatic_bulk_modulus_GPa": 33.6}, "ground_state": {"method": "r²SCAN", "program": "dft", "energy_above_hull_meV_per_atom": 7, "magnetic_order": "ferrimagnetic", "kind_of_order_is_decided_in_this_method": false}, "notes_on_the_results": {"notes": ["With 2% less and more volume (steps of 0.02 in ln V), and the shape and atoms relaxed, in the same magnetic order, the pressure changes by +0.69 and −0.65 GPa, which is a bulk modulus of 33.6 GPa. Each 1% of volume changes a by 0.35%, b by 0.33% and c by 0.34%, and the angles too.", "The integral of the spin density's size, which is 0.38 μB per atom, changes by −5.04% when squeezed and by +4.80% when stretched, so d ln m/d ln V is 2.46. The net moment changes by +0.076 and −0.079 μB per formula unit.", "The remaining notes are on the crystal's structure and ground state.", "The magnetic order is undecided, since the lowest states are too close to rank with confidence. DFT often gives a metal weak moments that the real one lacks, so this one's may not be real."]}, "run_times": {"this_property": ["r²SCAN relaxation in a fixed cell, 7 runs (9 atoms, 320 k-points, spin-polarised): from 93 s (1 step) to 5.0 min (5 steps) on 16 vCPUs, summing to 18 min."]}}